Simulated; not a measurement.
{"formula": "BiRuSbO6", "space_group": "P-31c", "property": "surface energy and band edges", "of": {"face": "(0 0 0 1)", "termination": "half a plane of Bi, with 3 O at 1.38 Å beneath it as cut"}, "method": {"name": "r²SCAN on a slab, with HSE06 for the band edges that are marked so", "program": "dft", "known_error": "Magnets with a gap are untested, and on ten faces of other crystals ionisation energies were on average 0.8 eV too low in r²SCAN and 0.4 eV off in HSE06, and up to 1.7 and 1.1 too low."}, "notes": ["The slab was started in the crystal's magnetic order, and no other was tried at the face.", "The moments are sizes, for each element's outermost atoms, however deep those lie. Each is within a sphere whose radius is about 0.4 of its atom's shortest bond, so a change in that bond at the face changes the value by that alone.", "The cut leaves half of one plane on each side, and a face that ends in a whole plane can have very different values.", "The cut breaks 12.4 Bi–O (2.39 Å) bonds per nm², for the two new faces together.", "The slab's atoms weren't shaken in DFT, so any distortion that orders the orbitals at the face may have been missed. In our tests with a U on six faces whose ions have a choice of orbitals, shaking lowered two surface energies, by 12 and 23%.", "The slab is bare and stoichiometric. A learned potential (PET-OMat) chose its cut and starting positions, from which r²SCAN relaxed it, with its middle held. A reconstruction may have been missed.", "The remaining notes are on the crystal's structure and ground state.", "The ground state's two gaps alone don't show whether spin–orbit coupling has inverted the bands.", "With spin–orbit coupling a gap in r²SCAN is usually too narrow, unless the bands are inverted, so it needn't be nearer the real one than the gap without.", "The magnetic orders were compared without spin–orbit coupling, which is strong on Ru, and can change which is lowest.", "r²SCAN can choose the wrong magnetic order, or give one to a crystal that really has none."], "caution": "Some of these results are doubtful; see the notes after them.", "structure": {"cell": {"a": 5.279, "c": 9.874}, "sites": [["Bi", "2b", 0, 0, 0], ["Ru", "2c", "1/3", "2/3", 0.25], ["Sb", "2d", "2/3", "1/3", 0.25], ["O", "12i", 0.0002, 0.3682, 0.1401]], "relaxed_in": "r²SCAN", "starting_structure": "a calculated one from the Alexandria database", "slab": {"atoms": 108, "thickness_A": 29.6, "surface_cell": {"a": 5.28, "b": 9.14, "gamma": 90.0}}}, "values": {"surface_energy_J_per_m2": 0.56, "ionisation_energy_eV": 4.0, "electron_affinity_eV": 3.74, "ionisation_energy_hse06_eV": 5.03, "electron_affinity_hse06_eV": 3.27, "gap_at_face_eV": 0.25, "tensile_surface_stress_averaged_over_directions_N_per_m": -0.5, "outer_atoms_move_out_from_slab_middle_A": {"Bi": -0.36}, "moment_within_spheres_of_topmost_atoms_μB": {"Ru": 1.04}, "their_moment_within_spheres_in_the_crystal_μB": {"Ru": 1.13}}, "ground_state": {"method": "r²SCAN", "program": "dft", "energy_above_hull_meV_per_atom": 69, "magnetic_order": "antiferromagnetic"}, "notes_on_the_results": {"notes": ["The values leave out spin–orbit coupling, which takes the crystal's gap from 0.25 to 0.14 eV, and can move both band edges. If it inverts the bands, the real face may have states that cross the gap.", "The remaining notes are on the crystal's structure and ground state.", "Without a U, the gap in r²SCAN of a compound with moments on an open d shell can be several times too narrow."]}, "run_times": {"this_property": ["The learned potential PET-OMat, first guess at the structure, which DFT may not use (18 atoms): 9 s on 4 vCPUs (Intel Xeon).", "The learned potential PET-OMat, screening and relaxations of candidate slabs, 4 runs: from 88 s (at most 96 atoms, 1 face) to 6.6 min (at most 96 atoms, 12 faces) on 16 vCPUs, summing to 12 min.", "r²SCAN relaxation in a fixed cell, 9 runs (spin-polarised, cell with vacuum): from 2.1 min (54 atoms, 15 k-points, 9 steps) to 17 min (108 atoms, 10 k-points, 8 steps) on 16 vCPUs, summing to 75 min.", "r²SCAN single point, 15 runs (spin-polarised): from 26 s (54 atoms, 8 k-points, cell with vacuum) to 16 min (90 atoms, 66 k-points, cell with vacuum) on 16 vCPUs, summing to 58 min.", "r²SCAN single point (18 atoms, 144 k-points, spin-polarised): 2.2 min on 4 vCPUs (Intel Xeon).", "r²SCAN single point with band energies, 4 runs (bands at 22 k-points, spin-polarised, cell with vacuum): from 6.2 min (90 atoms, 18 k-points) to 30 min (90 atoms, 66 k-points) on 16 vCPUs, summing to 64 min.", "r²SCAN single point with band energies, 2 runs (18 atoms, bands at 1 k-point, spin-polarised): 29 s (48 k-points) and 36 s (75 k-points) on 4 vCPUs (Intel Xeon).", "HSE06 single point with band energies, 2 runs (18 atoms, 48 k-points, spin-polarised): 44 s (bands at 1 k-point) and 1.8 min (bands at 3 k-points) on 16 vCPUs.", "HSE06 single point, 4 runs (spin-polarised, cell with vacuum): from 5.7 min (54 atoms, 8 k-points) to 21 min (54 atoms, 12 k-points) on 16 vCPUs, summing to 51 min.", "Together these used 70 vCPU-hours.", "These runs were for 4 cuts of its faces together."]}}